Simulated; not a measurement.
{"formula": "Ni6IrZn3", "space_group": "P2_1/m", "property": "relaxed structure and formation energy", "method": {"name": "r²SCAN", "program": "dft", "known_error": "On magnetic metals in our tests, it missed measured formation enthalpies by 0.08 eV per atom and volumes by 2% on average. Its competing phases and elements may have used any of our builds. Put on one zero, their energies agreed within 0.13 meV per atom in nine of ten, but about one magnetic run in fifty ended in another state."}, "notes": ["A learned potential took the relaxation's first steps, and DFT finished it. No distortion of lower symmetry was looked for, except any that an order of spins or orbitals brings, so the crystal may be unstable against one.", "The values with spin–orbit coupling rest on a further run, with no atom moved and the spins started along c. All the others leave it out.", "The hull is built from a list of measured and predicted phases of these elements, in the same method. Most of those were relaxed by a learned potential and then loosely by DFT, which in a few left the potential's cell as it was.", "In our tests the cohesive energies of 22 transition metals missed by 0.4 eV per atom on average, and a compound carries its elements' errors in proportion.", "The states at the Fermi level are averaged over about 0.1 eV.", "A label such as Ni1 counts that element's sites, in the structure's order.", "The formation energy is relative to ferromagnetic fcc Ni, fcc Ir and hcp Zn.", "Our list of phases has no other structure of this formula, so none was compared."], "caution": "Some of these results are doubtful; see the notes after them.", "structure": {"cell": {"a": 7.842, "b": 3.658, "c": 8.043, "beta": 92.17}, "sites": [["Ni", "2e", 0.0494, 0.25, 0.4009], ["Ni", "2e", 0.1512, 0.25, 0.7008], ["Ni", "2e", 0.2546, 0.25, 0.0022], ["Ni", "2e", 0.4491, 0.25, 0.602], ["Ni", "2e", 0.6504, 0.25, 0.1983], ["Ni", "2e", 0.8478, 0.25, 0.7936], ["Ir", "2e", 0.9488, 0.25, 0.1031], ["Zn", "2e", 0.3519, 0.25, 0.3052], ["Zn", "2e", 0.5489, 0.25, 0.8979], ["Zn", "2e", 0.7515, 0.25, 0.4918]], "relaxed_in": "r²SCAN", "before_relaxation": {"source": "a calculated one from the Alexandria database", "space_group": "P2_1/m", "cell": {"a": 7.926, "b": 3.703, "c": 8.158, "beta": 92.48}, "sites": [["Ni", "2e", 0.0492, 0.25, 0.4009], ["Ni", "2e", 0.1496, 0.25, 0.7018], ["Ni", "2e", 0.2533, 0.25, 0.0026], ["Ni", "2e", 0.4485, 0.25, 0.6025], ["Ni", "2e", 0.6517, 0.25, 0.1985], ["Ni", "2e", 0.8476, 0.25, 0.7944], ["Ir", "2e", 0.9494, 0.25, 0.1025], ["Zn", "2e", 0.352, 0.25, 0.3049], ["Zn", "2e", 0.5484, 0.25, 0.8983], ["Zn", "2e", 0.752, 0.25, 0.4917]]}}, "values": {"formation_energy_eV_per_atom": -0.134, "energy_above_hull_meV_per_atom": 22, "cohesive_energy_eV_per_atom": 4.08, "band_gap_eV": 0.0, "states_at_fermi_level_per_eV_per_atom": 0.73, "unenhanced_sommerfeld_coefficient_mJ_per_K2_per_mol_of_atoms": 1.71, "density_g_per_cm3": 10.67, "volume_Å3_per_atom": 11.53, "magnetic_order": "antiferromagnetic", "kind_of_order_is_decided_in_this_method": false, "net_moment_μB_per_formula_unit": 0.0, "formation_energy_with_spin_orbit_eV_per_atom": -0.138, "band_gap_with_spin_orbit_eV": 0.0, "states_at_fermi_level_with_spin_orbit_per_eV_per_atom": 0.76, "dimensions_of_bonding": 3, "is_polar": false, "nearest_neighbours_Å": {"Ni–Zn": 2.46, "Ni–Ir": 2.49, "Ni–Ni": 2.5}, "neighbours": {"Ni1": "4 Zn (1 at 2.47, 1 at 2.52 and 2 at 2.53 Å), 1 Ir at 2.49 Å and 7 Ni (1 at 2.51, 2 at 2.53 and 4 at 2.56 Å) [cuboctahedron]", "Ni2": "8 Ni at 2.50 to 2.53 Å, 2 Zn at 2.53 Å and 2 Ir at 2.56 Å [cuboctahedron]", "Ni3 and Ni6": "4 Zn at 2.49 to 2.53 Å, 5 Ni at 2.52 to 2.61 Å and 3 Ir at 2.55 to 2.58 Å [cuboctahedron]", "Ni4": "7 Zn at 2.48 to 2.56 Å and 5 Ni (1 at 2.50, 2 at 2.57 and 2 at 2.60 Å) [cuboctahedron]", "Ni5": "5 Zn (1 at 2.46, 2 at 2.51 and 2 at 2.52 Å), 1 Ir at 2.49 Å and 6 Ni (2 at 2.52 and 4 at 2.57 Å) [cuboctahedron]", "Ir": "10 Ni at 2.49 to 2.58 Å and 2 Ir at 2.62 Å [cuboctahedron]", "Zn1 and Zn2": "8 Ni at 2.48 to 2.53 Å and 4 Zn at 2.59 to 2.60 Å [cuboctahedron]", "Zn3": "10 Ni at 2.46 to 2.56 Å and 2 Zn at 2.60 Å [cuboctahedron]"}, "shortest_distances_of_other_pairs_Å": {"Ir–Zn": 3.49}, "lowest_mixture_of_other_formulas": [{"formula": "NiZn", "space_group": "P4/mmm", "share_of_atoms": 0.6, "formation_energy_eV_per_atom": -0.254, "structure_is_from": "the Materials Project"}, {"formula": "NiIr", "space_group": "I4_1/amd", "share_of_atoms": 0.2, "formation_energy_eV_per_atom": -0.021, "structure_is_from": "Alexandria"}, {"formula": "Ni", "share_of_atoms": 0.2}], "energy_above_that_mixture_meV_per_atom": 22}, "notes_on_the_results": {"notes": ["The relaxed crystal is itself among the listed phases, one from Alexandria.", "The magnetic order is undecided, since the lowest states are too close to rank with confidence. DFT often gives a metal weak moments that the real one lacks, so this one's may not be real."]}, "run_times": {"relaxation_and_ground_state": ["The learned potential PET-OMat, first guess at the structure, which DFT may not use (20 atoms): 9 s on 4 vCPUs (AMD EPYC).", "r²SCAN single point (20 atoms, 40 k-points, spin-polarised): 45 s on 4 vCPUs (Intel Xeon).", "r²SCAN single point, 48 runs: from 11 s (20 atoms, 150 k-points, light settings) to 2.0 min (40 atoms, 84 k-points, spin-polarised, light settings) on 16 vCPUs, summing to 33 min.", "r²SCAN relaxation, 2 runs (spin-polarised): 50 s (20 atoms, 160 k-points, 5 steps) and 2.5 min (40 atoms, 210 k-points, 4 steps) on 16 vCPUs.", "r²SCAN single point, 3 runs (20 atoms, 150 k-points, spin-polarised, light settings): 6.9 to 8.6 min each on 16 vCPUs (AMD EPYC), summing to 24 min.", "r²SCAN single point with band energies (40 atoms, 210 k-points, bands at 164 k-points, spin-polarised): 3.9 min on 16 vCPUs (AMD EPYC).", "r²SCAN single point with density of states (40 atoms, 48 k-points, 384-point k-mesh for the density of states, spin-polarised): 1.8 min on 16 vCPUs (AMD EPYC).", "r²SCAN+SOC single point with density of states (40 atoms, 48 k-points, 384-point k-mesh for the density of states): 7.0 min on 16 vCPUs (AMD EPYC).", "Together these used 20 vCPU-hours."]}}